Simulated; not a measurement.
{"formula": "BaAg2MgV2O8", "space_group": "P-3", "property": "refractive index and optical absorption", "method": {"name": "r²SCAN by independent particles, moved to HSE06's gap, without excitons, local fields, phonons or spin–orbit coupling", "program": "dft", "known_error": "In our tests on 54 crystals with direct gaps over 1.2 eV, it missed the refractive index measured below the gap by 3% on average, while Abbe numbers were about a quarter too high, and absorption near the edge was often only half the measured."}, "notes": ["The onsets share the error of HSE06's gap. In our tests on 35 oxides of early transition metals to which it gave over 4 eV, HSE06's gap was always wider than the measured one, mostly an edge of absorption, by 1.0 eV on average.", "Coordinates of k are in the reciprocal axes of the conventional cell.", "The remaining notes are on the crystal's structure and ground state.", "r²SCAN puts Cu's and Ag's filled d levels too high, so such a compound's gap is typically 0.8 to 1.5 eV too narrow, and can close."], "structure": {"cell": {"a": 5.509, "c": 7.215}, "sites": [["Ag", "2d", "1/3", "2/3", 0.3174], ["Ba", "1a", 0, 0, 0], ["Mg", "1b", 0, 0, 0.5], ["V", "2d", "1/3", "2/3", 0.7489], ["O", "2d", "1/3", "2/3", 0.9815], ["O", "6g", 0.0897, 0.3332, 0.6757]], "relaxed_in": "r²SCAN", "starting_structure": "a calculated one from the Materials Cloud three-dimensional crystals database, as copied in the data set Massive Atomic Diversity"}, "values": {"refractive_index_at_long_wavelengths": 2.07, "electronic_permittivity": 4.27, "refractive_index_at_589_nm": 2.12, "refractive_index_at_589_nm_by_polarisation": {"across c": 2.11, "along c": 2.16}, "birefringence_at_long_wavelengths": 0.049, "birefringence_at_589_nm": 0.049, "abbe_number": 25, "onset_of_direct_absorption_at_1_per_μm_eV": 4.54, "onset_above_band_gap_eV": 0.12, "onset_of_direct_absorption_at_10_per_μm_eV": 4.61, "direct_absorption_at_589_nm_per_μm": 0, "efficiency_of_an_ideal_solar_cell_0.5_μm_thick_by_direct_absorption_percent": 0.0}, "ground_state": {"method": "r²SCAN", "program": "dft", "energy_above_hull_meV_per_atom": 0, "magnetic_order": "none"}, "notes_on_the_results": {"notes": ["Every transition is moved up by 1.28 eV, which makes the least direct gap 4.54 eV, as in HSE06. The band gap in HSE06 is 4.42 eV, and without phonons nothing is absorbed between the two.", "The transition across r²SCAN's least direct gap, at a point near k = (0.44, −0.01, 0.46), is weak: its Kane energy 2|p|²/m is 0.17 eV, as a mean over polarisations (0.25 across c and 0.01 along c). The first transition at that point whose mean Kane energy is 1 eV or more lies 1.94 eV higher. But absorption is strong just above that gap, so the transition across the least direct gap doesn't describe the edge.", "Some polarisation reaches 1 per μm at 4.54 eV, and at 4.65 eV all of them do, a spread of 0.11 eV. By axis, it is first reached at 4.54 eV across c and 4.65 eV along c.", "Up to 12 eV, the mean ε₂, smoothed, has peaks of 3.5 at 5.3 eV, 6.1 at 6.4 eV, 5.4 at 8.5 eV and 5.4 at 9.6 eV."]}, "run_times": {"this_property": ["HSE06 single point with band energies (14 atoms, 24 k-points, bands at 2 k-points): 30 s on 16 vCPUs (Intel Xeon).", "r²SCAN single point with independent-particle optics, 2 runs (14 atoms, 81 k-points): 9 s (1 k-point for the optics, 38 empty bands) and 88 s (57 empty bands) on 4 vCPUs (AMD EPYC).", "Together these used 14 vCPU-minutes."]}}